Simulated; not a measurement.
{"formula": "CsH2ICl8", "space_group": "P-1", "property": "spin–orbit splittings at the band edges", "method": {"name": "r²SCAN with spin–orbit coupling", "program": "dft", "known_error": "In our tests on 11 semiconductors with no atom heavier than tellurium, r²SCAN's split-off energies were typically 5% under the measured ones (in Carrier and Wei, arXiv:cond-mat/0403409), while its gaps are usually too narrow, and its spin splittings have had only one test against measurement (Sakano et al., arXiv:1205.3005)."}, "notes": ["The bands, and so the gap, were made self-consistent with spin–orbit coupling, with no atom moved.", "The crystal has an inversion, which with time reversal keeps every level twofold, so no band's spins are split.", "Coordinates of k are in the reciprocal axes of the conventional cell.", "The remaining notes are on the crystal's structure and ground state.", "The gap of a halide in r²SCAN+rVV10 is typically 25 to 35% too narrow, by our tests.", "With spin–orbit coupling a gap in r²SCAN+rVV10 is usually too narrow, so it needn't be nearer the real one than the gap without."], "caution": "The crystal's structure or ground state is in some doubt; see the notes after the results.", "values": {"r²SCAN_gap_without_the_coupling_eV": 2.53, "r²SCAN_gap_with_the_coupling_eV": 2.29, "valence_top_at": "near k = (0.09, −0.18, 0.53)", "conduction_bottom_at": "zone-boundary point k = (0, 0.5, −0.5)", "valence_spin_splitting_meV": 0, "valence_spin_splitting_coefficient_α_eV_Å": 0, "conduction_spin_splitting_meV": 0, "conduction_spin_splitting_coefficient_α_eV_Å": 0}, "structure": {"cell": {"a": 6.399, "b": 6.32, "c": 8.951, "alpha": 91.04, "beta": 61, "gamma": 81.38}, "sites": [["Cs", "1a", 0, 0, 0], ["H", "2i", 0.546, 0.6066, 0.2716], ["I", "1b", 0, 0, 0.5], ["Cl", "2i", 0.0085, 0.3133, 0.6668], ["Cl", "2i", 0.3158, 0.1134, 0.2289], ["Cl", "2i", 0.3221, 0.7775, 0.5438], ["Cl", "2i", 0.3273, 0.4507, 0.8928]], "relaxed_in": "r²SCAN+rVV10", "starting_structure": "a calculated one from the Alexandria database"}, "ground_state": {"method": "r²SCAN+rVV10", "program": "dft", "energy_above_hull_meV_per_atom": 8, "magnetic_order": "none"}, "notes_on_the_results": {"notes": ["Without the coupling, the conduction edge at the zone-boundary point k = (0, 0.5, −0.5) has three levels within 632 meV. With it, the second pair of levels there lies 636 meV higher than the first, and the third 990 meV higher. The closest fit to one threefold level has a split-off energy of 677 meV. That doesn't count as a value, since levels so far apart may be unrelated, and fit by chance.", "Without the coupling, the valence edge isn't a threefold level that lies clear of the other bands, so it gets no split-off energy.", "The remaining notes are on the crystal's structure and ground state.", "The crystal's relaxation moved far from the starting structure.", "The crystal's strongest bonds, judged by their lengths, formed layers before its relaxation, and now form a three-dimensional network."]}, "run_times": {"this_property": ["r²SCAN single point (12 atoms, 40 k-points): 10 s on 4 vCPUs (Intel Xeon).", "r²SCAN single point (12 atoms, 144 k-points): 23 s on 16 vCPUs (Intel Xeon).", "r²SCAN single point with band energies, 2 runs (12 atoms, 40 k-points): 6 s (bands at 38 k-points) and 8 s (bands at 145 k-points) on 16 vCPUs (Intel Xeon).", "r²SCAN single point with band energies (12 atoms, 40 k-points, bands at 15 k-points): 16 s on 4 vCPUs (Intel Xeon).", "r²SCAN+SOC single point with band energies (12 atoms, 40 k-points, with a search for the band edges over many further k-points): 16 s on 16 vCPUs (Intel Xeon).", "Together these used 16 vCPU-minutes."]}}